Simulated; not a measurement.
{"formula": "CaScSb", "space_group": "P4/nmm", "property": "altermagnetism and spin splitting", "method": {"name": "r²SCAN+rVV10", "program": "dft", "known_error": "Its classing of a given order agreed with a second analysis for all 137 antiferromagnets in our tests, so it is as sure as the calculated order and structure."}, "notes": ["In the calculated order, spins are opposed in half of the Sc–Sc pairs at 3.15 Å and in all at 4.45 Å. The real crystal's pattern can be another.", "The values leave out spin–orbit coupling.", "The remaining notes are on the crystal's structure and ground state.", "r²SCAN+rVV10 can give a metal moments that are too large, or that the real one lacks, and can choose the wrong order."], "caution": "The crystal's structure or ground state is in some doubt; see the notes after the results.", "values": {"is_altermagnet": false, "largest_spin_moment_within_a_sphere_μB": 0.42}, "structure": {"origin_choice": 2, "cell": {"a": 4.453, "c": 8.175}, "sites": [["Ca", "2c", 0.25, 0.25, 0.3459], ["Sc", "2a", 0.75, 0.25, 0], ["Sb", "2c", 0.25, 0.25, 0.7456]], "relaxed_in": "r²SCAN+rVV10", "starting_structure": "a calculated one from the Alexandria database"}, "ground_state": {"method": "r²SCAN+rVV10", "program": "dft", "energy_above_hull_meV_per_atom": 36, "magnetic_order": "antiferromagnetic", "kind_of_order_is_decided_in_this_method": false}, "notes_on_the_results": {"notes": ["It isn't an altermagnet, since a translation takes one spin's atoms to the other's, which makes the two spins' bands the same at every k-point. None of the orders that were searched is one.", "The remaining notes are on the crystal's structure and ground state.", "The crystal lies 36 meV per atom above another structure of this formula, one from Alexandria in space group I4/mmm.", "The magnetic order is undecided, since the lowest states are too close to rank with confidence.", "In its magnetic order, a distortion strains the crystal by up to 1.2%, which is averaged out in the structure that is given."]}}